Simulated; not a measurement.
{"formula": "CaB5O8(OH)·H2O", "space_group": "P2_1/c", "property": "electric field gradients and quadrupole couplings", "method": {"name": "r²SCAN+rVV10", "program": "dft", "known_error": "In our tests on 74 crystals, 83 quadrupole couplings of various elements lay typically 10% from the measured ones, and within 25% four times in five, though small ones can be far off."}, "notes": ["The gradients are for atoms at rest. Vzz is the tensor's principal value of largest size. A coupling is the size of eQVzz/h, for the isotope's tabulated quadrupole moment Q (Stone, IAEA, INDC(NDS)-0833, 2021). A site's number counts its element's sites in the structure's order.", "Our tests had no ²H. Where water or a CH₃, NH₃ or NH₄ group turns, a measured coupling is an average, and can be far smaller.", "The remaining notes are on the crystal's structure and ground state.", "The gap in r²SCAN+rVV10 is typically 20 to 30% too narrow, by our tests."], "caution": "Some of these results are doubtful; see the notes after them.", "structure": {"cell": {"a": 6.511, "b": 19.355, "c": 6.513, "beta": 119.4}, "sites": [["Ca", "4e", 0.1813, 0.1933, 0.0414], ["H", "4e", 0.1213, 0.0391, -0.0542], ["H", "4e", 0.1764, 0.5426, 0.093], ["H", "4e", 0.374, 0.0519, 0.1571], ["B", "4e", 0.0872, 0.155, 0.551], ["B", "4e", 0.2222, 0.6841, 0.3487], ["B", "4e", 0.3229, 0.6716, 0.0417], ["B", "4e", 0.3239, 0.0491, 0.6478], ["B", "4e", 0.4866, 0.6599, 0.7685], ["O", "4e", 0.0099, 0.1912, 0.3204], ["O", "4e", 0.0921, 0.6659, 0.8764], ["O", "4e", 0.1082, 0.0813, 0.5249], ["O", "4e", 0.2149, 0.0718, 0.0677], ["O", "4e", 0.2724, 0.6905, 0.5745], ["O", "4e", 0.3, 0.1884, 0.7257], ["O", "4e", 0.3337, 0.5217, 0.1632], ["O", "4e", 0.3902, 0.6721, 0.282], ["O", "4e", 0.4733, 0.5855, 0.7393], ["O", "4e", 0.5023, 0.6781, 0.9968]], "relaxed_in": "r²SCAN+rVV10", "starting_structure": "a measured one from the Crystallography Open Database"}, "values": {"sites": {"Ca": {"Vzz_1e21_V_per_m2": -1.28, "asymmetry": 0.69, "isotope": "43Ca", "quadrupole_coupling_size_MHz": 1.26, "highest_NQR_line_MHz": 0.257}, "H1": {"Vzz_1e21_V_per_m2": 4.41, "asymmetry": 0.1, "isotope": "2H", "quadrupole_coupling_size_MHz": 0.305, "highest_NQR_line_MHz": 0.236}, "H2": {"Vzz_1e21_V_per_m2": 3.35, "asymmetry": 0.11, "isotope": "2H", "quadrupole_coupling_size_MHz": 0.231, "highest_NQR_line_MHz": 0.18}, "H3": {"Vzz_1e21_V_per_m2": 3.28, "asymmetry": 0.16, "isotope": "2H", "quadrupole_coupling_size_MHz": 0.227, "highest_NQR_line_MHz": 0.179}, "B1": {"Vzz_1e21_V_per_m2": 0.52, "asymmetry": 0.47, "Vzz_axis": "at 81° to its shortest bond (to O)", "isotope": "11B", "quadrupole_coupling_size_MHz": 0.512, "highest_NQR_line_MHz": 0.265}, "B2": {"Vzz_1e21_V_per_m2": 2.66, "asymmetry": 0.26, "Vzz_axis": "at 88° to its shortest bond (to O)", "isotope": "11B", "quadrupole_coupling_size_MHz": 2.61, "highest_NQR_line_MHz": 1.32}, "B3": {"Vzz_1e21_V_per_m2": 2.52, "asymmetry": 0.38, "Vzz_axis": "at 88° to its shortest bond (to O)", "isotope": "11B", "quadrupole_coupling_size_MHz": 2.47, "highest_NQR_line_MHz": 1.27}, "B4": {"Vzz_1e21_V_per_m2": 2.47, "asymmetry": 0.25, "Vzz_axis": "at 89° to its shortest bond (to O)", "isotope": "11B", "quadrupole_coupling_size_MHz": 2.42, "highest_NQR_line_MHz": 1.22}, "B5": {"Vzz_1e21_V_per_m2": -0.33, "asymmetry": 0.56, "Vzz_axis": "along b (towards a neighbouring O)", "isotope": "11B", "quadrupole_coupling_size_MHz": 0.323, "highest_NQR_line_MHz": 0.17}, "O1": {"Vzz_1e21_V_per_m2": 6.88, "asymmetry": 0.74, "isotope": "17O", "quadrupole_coupling_size_MHz": 4.26, "highest_NQR_line_MHz": 1.18}, "O2": {"Vzz_1e21_V_per_m2": 7.86, "asymmetry": 0.28, "isotope": "17O", "quadrupole_coupling_size_MHz": 4.87, "highest_NQR_line_MHz": 1.44}, "O3": {"Vzz_1e21_V_per_m2": 8.21, "asymmetry": 0.43, "isotope": "17O", "quadrupole_coupling_size_MHz": 5.08, "highest_NQR_line_MHz": 1.47}, "O4": {"Vzz_1e21_V_per_m2": -14.9, "asymmetry": 0.81, "isotope": "17O", "quadrupole_coupling_size_MHz": 9.23, "highest_NQR_line_MHz": 2.52}, "O5": {"Vzz_1e21_V_per_m2": 8.02, "asymmetry": 0.38, "isotope": "17O", "quadrupole_coupling_size_MHz": 4.97, "highest_NQR_line_MHz": 1.45}, "O6": {"Vzz_1e21_V_per_m2": -7.6, "asymmetry": 0.99, "isotope": "17O", "quadrupole_coupling_size_MHz": 4.71, "highest_NQR_line_MHz": 1.25}, "O7": {"Vzz_1e21_V_per_m2": 10.4, "asymmetry": 0.52, "isotope": "17O", "quadrupole_coupling_size_MHz": 6.45, "highest_NQR_line_MHz": 1.85}, "O8": {"Vzz_1e21_V_per_m2": 7.8, "asymmetry": 0.05, "isotope": "17O", "quadrupole_coupling_size_MHz": 4.83, "highest_NQR_line_MHz": 1.45}, "O9": {"Vzz_1e21_V_per_m2": 8.19, "asymmetry": 0.15, "isotope": "17O", "quadrupole_coupling_size_MHz": 5.07, "highest_NQR_line_MHz": 1.51}, "O10": {"Vzz_1e21_V_per_m2": 8.07, "asymmetry": 0.26, "isotope": "17O", "quadrupole_coupling_size_MHz": 4.99, "highest_NQR_line_MHz": 1.48}}}, "ground_state": {"method": "r²SCAN+rVV10", "program": "dft", "energy_above_hull_meV_per_atom": 8, "magnetic_order": "none"}, "notes_on_the_results": {"notes": ["By Löwdin's projections, B2's p orbital along the axis of Vzz holds 0.49 electrons, and the two across it 0.62 each on average; B3's p orbital along the axis of Vzz holds 0.51 electrons, and the two across it 0.62 each on average; B4's p orbital along the axis of Vzz holds 0.53 electrons, and the two across it 0.60 each on average. These counts move charge from anions to cations, so they compare only between sites with like neighbours, and to about 0.03 electron. In our tests an imbalance of under 0.2 electron followed the gradient poorly.", "Where the asymmetry is near 1, Vzz's sign and axis say little."]}, "run_times": {"this_property": ["r²SCAN+rVV10 single point with electric field gradients (76 atoms, 72 k-points): 46 s on 16 vCPUs (AMD EPYC).", "r²SCAN+rVV10 single point (76 atoms, 72 k-points): 74 s on 16 vCPUs (AMD EPYC).", "Together these used 32 vCPU-minutes."]}}